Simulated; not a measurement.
{"formula": "La4MgTi3O12", "space_group": "P-1", "property": "dielectric response", "method": {"name": "r²SCAN+U (U = 1.4 eV on Ti) finite displacements for the vibrations and the Born charges, by forces and Berry phases, and HSE06 perturbation theory for the electronic permittivity, at 0 K, in its magnetic order", "program": "dft", "known_error": "In our tests of this method on magnetic insulators in which HSE06 gave a value, most of them with a U, the electronic permittivity was typically 5% from the measured one (12 crystals, whose mean errors reached 10%), and the static one typically 7% (15, many measured at room temperature, whose mean errors reached 21%)."}, "notes": ["Perturbation theory here doesn't take r²SCAN with spin, so the electronic permittivity is HSE06's, on the same structure.", "The indices and the reflectance, at normal incidence, hold well below the gap and above the vibrations, and the polarisability is by Clausius and Mossotti's relation. A single permittivity is a mean over directions, and the single index and the reflectance follow from the mean electronic permittivity. The principal indices are listed lowest first, and the birefringence is their spread.", "Tensors have x along a and y in the plane of a and b, and a Born tensor is that of the atom at its site's listed position, with a row for each direction of the field. An element's sites are numbered in the structure's order.", "The listed frequencies are harmonic, at Γ and transverse, with each degenerate set given once. Stability away from Γ wasn't calculated.", "The remaining notes are on the crystal's structure and ground state.", "r²SCAN+U can choose the wrong magnetic order, or give one to a crystal that really has none.", "A U can give moments to a compound with one d electron that really has none, as it does the metal SrVO₃, and VO₂, whose ions really pair."], "caution": "Some of these results are doubtful; see the notes after them.", "values": {"static_permittivity": 28.4, "electronic_permittivity": 4.94, "ionic_permittivity": 23.4, "refractive_index": 2.22, "principal_refractive_indices": [2.198, 2.209, 2.262], "birefringence": 0.064, "reflectance_below_the_gap": 0.144, "electronic_polarisability_Å3_per_formula_unit": 33.7, "static_permittivity_tensor": [[27.7, 1.0, 1.0], [1.0, 28.2, -1.1], [1.0, -1.1, 29.1]], "electronic_permittivity_tensor": [[4.88, 0, 0.01], [0, 4.87, -0.1], [0.01, -0.1, 5.08]], "born_charges_e": [{"site": "La1", "mean": 4.3, "tensor": [[4.74, 0.44, -0.12], [0.12, 3.98, -0.21], [0.08, -0.24, 4.19]]}, {"site": "La2", "mean": 4.32, "tensor": [[4.15, -0.23, -0.13], [-0.22, 4.59, -0.04], [0.11, 0.09, 4.22]]}, {"site": "Mg", "mean": 2.39, "tensor": [[2.44, -0.12, 0.11], [0, 2.42, 0.04], [-0.04, 0.07, 2.3]]}, {"site": "Ti1", "mean": 3.34, "tensor": [[3.54, 0.43, 0.26], [0.32, 2.95, -0.15], [0.05, 0.13, 3.54]]}, {"site": "Ti2", "mean": 5.52, "tensor": [[5.04, -0.14, 0.17], [0.31, 4.77, 0.02], [0.06, 0.39, 6.74]]}, {"site": "Ti3", "mean": 3.63, "tensor": [[4.42, -0.46, 0.27], [-0.75, 3.91, 0.07], [0.62, 0.32, 2.56]]}, {"site": "O1", "mean": -2.63, "tensor": [[-2.84, -0.33, -0.29], [-0.31, -2.31, 0.2], [-0.25, 0.09, -2.74]]}, {"site": "O2", "mean": -2.7, "tensor": [[-3.06, 0.34, 0.18], [0.34, -2.53, -0.07], [0.24, -0.06, -2.49]]}, {"site": "O3", "mean": -2.66, "tensor": [[-2.97, 0.56, -0.16], [0.75, -2.87, -0.2], [-0.24, -0.15, -2.13]]}, {"site": "O4", "mean": -2.55, "tensor": [[-2.76, -0.62, 0.15], [-0.58, -2.9, -0.07], [0.07, -0.14, -1.98]]}, {"site": "O5", "mean": -2.75, "tensor": [[-2.5, -0.3, 0.21], [-0.35, -3.07, 0.41], [0.29, 0.36, -2.68]]}, {"site": "O6", "mean": -2.78, "tensor": [[-2.48, 0.28, -0.23], [0.31, -1.91, -0.01], [-0.66, -0.41, -3.95]]}], "infrared_active_frequencies_cm-1": [89, 105, 112, 157, 165, 169, 186, 192, 230, 253, 256, 269, 299, 305, 308, 319, 328, 333, 345, 347, 359, 368, 378, 388, 433, 441, 493, 496, 507, 513, 528, 544, 560], "permittivity_that_each_adds": [0.06, 0.55, 0.44, 4.55, 4.51, 3.2, 0.66, 0.25, 0.06, 0.4, 0.31, 0.23, 0.67, 0.75, 0.17, 0.28, 0.99, 0.81, 1.28, 1.6, 0.23, 0.03, 0.18, 0.12, 0.08, 0.03, 0.05, 0.1, 0.26, 0.13, 0.16, 0.17, 0.09], "other_optical_frequencies_cm-1": [89, 104, 127, 132, 141, 157, 171, 182, 190, 260, 297, 306, 317, 335, 403, 405, 426, 461, 480, 483, 510, 605, 643, 675], "highest_polar_longitudinal_frequency_cm-1": 691}, "structure": {"cell": {"a": 5.6, "b": 5.631, "c": 7.894, "alpha": 89.15, "beta": 90, "gamma": 89.62}, "sites": [["La", "2i", 0.0107, 0.4543, 0.2476], ["La", "2i", 0.496, 0.9628, 0.2489], ["Mg", "1a", 0, 0, 0], ["Ti", "1b", 0, 0, 0.5], ["Ti", "1e", 0.5, 0.5, 0], ["Ti", "1h", 0.5, 0.5, 0.5], ["O", "2i", 0.0812, 0.9836, 0.7463], ["O", "2i", 0.2243, 0.7058, 0.0419], ["O", "2i", 0.2115, 0.6989, 0.4575], ["O", "2i", 0.2952, 0.204, 0.4574], ["O", "2i", 0.2929, 0.2215, 0.0432], ["O", "2i", 0.4191, 0.4868, 0.7569]], "relaxed_in": "r²SCAN+U (U = 1.4 eV on Ti)", "starting_structure": "a calculated one from the Materials Project"}, "ground_state": {"method": "r²SCAN+U", "program": "dft", "energy_above_hull_meV_per_atom": 2, "magnetic_order": "ferromagnetic", "kind_of_order_is_decided_in_this_method": false}, "notes_on_the_results": {"notes": ["Of the 23.4 that the ions add to the mean permittivity, 4.55 comes from the vibration at 157 cm⁻¹ (kinetic energy 48% O, 33% La and 17% Ti), 4.51 from that at 165 cm⁻¹ (43% O, 37% La and 19% Ti) and 3.20 from that at 169 cm⁻¹ (40% O, 33% La and 27% Ti). The lowest vibration that adds 0.1 or more is at 105 cm⁻¹ (87% La), and adds 0.55. The polar vibrations' mean frequency, weighted by what each adds and taken over inverse squares, is 188 cm⁻¹.", "The lowest optical vibration's kinetic energy is 95% La, and the highest one's 100% O.", "Where the gap without exact exchange is narrow or closed, as it is here, HSE06's electronic permittivity can be far off.", "The structure's symmetry forbids piezoelectricity.", "For comparison, the crystal was relaxed again and calculated wholly in PBEsol, with a U of 4 eV on Ti. Its volume there is 0.8% smaller. Its gap on the k-mesh is then 1.53 eV. That gives a mean electronic permittivity of 5.38 and a static one of 27.3, with the lowest vibration at 89 cm⁻¹. That relaxation, and any run in PBEsol with phonons or Berry phases, count in this record's times, but not in its values.", "The remaining notes are on the crystal's structure and ground state.", "Learned potentials relaxed some other structures of this formula and put them higher, and DFT didn't calculate them, so one may still be lower.", "The magnetic order is undecided, since the lowest states are too close to rank with confidence.", "The gap depends on the order: in r²SCAN+U and on the same k-points, another state, with opposed spins and no net moment, has a gap that is 0.09 eV wider."]}, "run_times": {"this_property": ["r²SCAN+U finite-difference Γ-point phonons with their ground state (20 atoms, 96 k-points, spin-polarised): 24 min on 16 vCPUs (AMD EPYC).", "r²SCAN+U single point with Berry-phase polarisation, 61 runs (20 atoms, 245 k-points, spin-polarised): 55 s to 3.3 min each on 16 vCPUs, summing to 85 min.", "HSE06 single point (20 atoms, 36 k-points, spin-polarised): 12 min on 16 vCPUs (AMD EPYC).", "HSE06 DFPT permittivity and Born charges with their ground state (20 atoms, 36 k-points, further k-points of its own for the field's response, spin-polarised): 16 min on 32 vCPUs (Intel Xeon).", "PBEsol+U single point, 4 runs (20 atoms, spin-polarised): from 14 s (24 k-points, light settings) to 32 s (36 k-points) on 4 vCPUs (AMD EPYC), summing to 87 s.", "PBEsol+U single point (20 atoms, 150 k-points, spin-polarised): 22 s on 16 vCPUs (AMD EPYC).", "PBEsol+U search for the lowest filling of the orbitals, 2 runs (20 atoms, 12 k-points, spin-polarised, light settings): 16 s to 1.7 min each on 4 vCPUs (AMD EPYC).", "PBEsol+U relaxation (20 atoms, 36 k-points, spin-polarised, 7 steps): 20 s on 16 vCPUs (AMD EPYC).", "PBEsol+U single point with band energies, 3 runs (20 atoms, 150 k-points, spin-polarised): from 23 s (bands at 15 k-points) to 47 s (bands at 45 k-points) on 16 vCPUs, summing to 1.8 min.", "PBEsol+U DFPT Γ-point phonons, permittivity and Born charges with their ground state (20 atoms, 64 k-points, further k-points of its own for the field's response, spin-polarised): 4.7 min on 16 vCPUs (AMD EPYC).", "Together these used 42 vCPU-hours."]}}